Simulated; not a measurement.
{"formula": "RbKPdH2", "space_group": "I4mm", "property": "effective masses", "method": {"name": "r²SCAN without spin–orbit coupling or phonons, as the bare bands' conductivity masses, averaged over each edge's carriers at 300 K", "program": "The DFT code and BoltzTraP2 26.3.1", "known_error": "In our tests against HSE06 with spin–orbit coupling, r²SCAN's mean masses were 8% off for the electrons of 12 semiconductors and 13% off for the holes of nine, which were mostly too light."}, "notes": ["A carrier's mass is the harmonic mean over directions.", "The distance to the next band is the least at one k-point, among the states within 0.1 eV of the edge.", "Values are capped at 50 mₑ. A heavier mass is only rough, and the interpolation's noise can make it far too light.", "Coordinates of k are in the reciprocal axes of the conventional cell.", "The remaining notes are on the crystal's structure and ground state.", "The gap in r²SCAN is typically 20 to 30% too narrow, by our tests."], "values": {"electron_mass_mₑ": 0.38, "electron_masses_by_direction_mₑ": {"in the ab plane": 0.3, "along c": 0.73}, "electron_density_of_states_mass_mₑ": 1.1, "effective_density_of_conduction_states_at_300_K_per_cm3": 2.9e+19, "conduction_bottom_at": "near k = (0.5, 0, 0)", "distance_to_the_next_conduction_band_eV": 1.55, "hole_mass_mₑ": 1.6, "hole_masses_by_direction_mₑ": {"in the ab plane": 1.1, "along c": "over 50"}, "hole_density_of_states_mass_mₑ": 3.6, "effective_density_of_valence_states_at_300_K_per_cm3": 1.7e+20, "valence_top_at": "zone-boundary point k = (0.5, 0.5, 0.5)", "distance_to_the_next_valence_band_eV": 0.65}, "structure": {"cell": {"a": 4.209, "c": 12.553}, "sites": [["Rb", "2a", 0, 0, 0], ["K", "2a", 0, 0, 0.2697], ["Pd", "2a", 0, 0, 0.6383], ["H", "2a", 0, 0, 0.5023], ["H", "2a", 0, 0, 0.7718]], "relaxed_in": "r²SCAN", "starting_structure": "a calculated one from the Open Quantum Materials Database"}, "ground_state": {"method": "r²SCAN", "program": "dft", "energy_above_hull_meV_per_atom": 6, "magnetic_order": "none"}, "notes_on_the_results": {"notes": ["Holes, whose edge lies at the zone-boundary point k = (0.5, 0.5, 0.5): 1.09 mₑ in the ab plane and 250 along c, with a harmonic mean of 1.64. Their density-of-states mass, with all bands and valleys, is 3.60 mₑ. At the edge's own wavevector, the next band lies 0.70 eV lower. Among the states within 0.1 eV of the edge, that vertical distance falls to about 0.65 eV."]}, "run_times": {"this_property": ["r²SCAN single point with band energies, 6 runs (5 atoms, 100 k-points): from 9 s (bands at 60 k-points) to 27 s (bands at 261 k-points) on 4 vCPUs, summing to 1.8 min.", "BoltzTraP2, band interpolation and Boltzmann transport (5 atoms, 2 bands, 703 irreducible k-points): 32 s on 4 vCPUs (AMD EPYC).", "Together these used 9.5 vCPU-minutes."]}}